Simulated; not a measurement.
{"formula": "Fe2GeO4", "space_group": "I4_1/a", "property": "the band gap in LAK, TASK, mTASK or HLE17, semilocal stand-ins for a hybrid", "method": {"name": "a meta-GGA made for gaps, starting from the crystal as relaxed in r²SCAN+U (U = 2.5 eV on Fe)", "program": "VASP 6.6.1", "settings": {"functional": "HLE17"}, "run_in": "HLE17", "in_general": "Each meta-GGA is self-consistent on the ground state's structure and magnetic order, without spin–orbit coupling. In our tests against measured gaps, mean errors for s–p semiconductors and wide-gap insulators were: TASK +0.1 and −0.5 eV, mTASK +0.4 and +0.5, LAK −0.2 and −2.4, HLE17 −0.3 and −1.7, and r²SCAN −0.6 and −2.5. All were low for oxides with empty d shells, and TASK averaged −0.7 in oxides and fluorides. VASP gives the levels, and our own scripts find the band edges. Any check in GPAW calls Libxc through a wrapper of our own for LAK and HLE17, and makes some of its PAW files afresh.", "caveats": ["HLE17's authors scaled its exchange and correlation empirically, partly to match semiconductors' measured band gaps, and this crystal may have been among those used."]}, "values": {"band_gap_in_HLE17_in_eV": 0.97, "excess_of_the_least_direct_gap_over_the_band_gap_in_HLE17_in_eV": 0.02}, "structure": {"origin_choice": 2, "cell": {"a": 5.953, "c": 8.469}, "sites": [["Fe", "8c", 0, 0, 0], ["Ge", "4b", 0, 0.25, 0.625], ["O", "16f", 0.0054, 0.0062, 0.7463]], "relaxed_in": "r²SCAN+U (U = 2.5 eV on Fe)", "starting_structure": "a measured one from the Crystallography Open Database"}, "notes_on_the_results": {"notes": ["Band gap in HLE17, by VASP, on the structure and in the magnetic order that r²SCAN+U gave: 0.97 eV, indirect. The least direct gap is 0.99 eV. That is in the zone of the magnetic cell, which is twice as large as the crystal's primitive cell and folds its bands. It has no U, but was started by a run in r²SCAN with one, in the ground state's filling of the d orbitals, and kept that filling.", "Band gap in r²SCAN+U itself, by our DFT code in the ground state: 1.65 eV, direct.", "Moments within atomic spheres in HLE17: Fe 3.49 μB (r²SCAN+U has 3.47)."]}, "run_times": {"this_calculation": ["VASP, HLE17 ground state and band-edge search, including its r²SCAN+U start (28 atoms, 32 k-points, spin-polarised): 2.3 h on 16 vCPUs (AMD EPYC)."]}}